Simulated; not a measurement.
{"formula": "Rb2BaSnSe4", "space_group": "I-42m", "property": "Bader charges", "method": {"name": "r²SCAN+rVV10, with Bader's analysis of the density", "program": "our DFT code", "known_error": "In our tests on over 100 crystals, our DFT code's and VASP's mean charges of an element differed by 0.01 e in the median, and by about 0.3 e at most, in perchlorates, where our DFT code's match a calculation with all the electrons."}, "notes": ["A Bader charge is not an oxidation state: in a salt it's usually smaller, and in an alloy it also counts how the atoms share the space.", "Our own script averages the atoms' charges, and gives any maximum of the density on a bond between two like atoms of a non-metal or metalloid to those atoms.", "The values leave out spin–orbit coupling.", "The remaining notes are on the crystal's structure and ground state.", "The gap in r²SCAN+rVV10 is typically 20 to 30% too narrow, by our tests."], "structure": {"cell": {"a": 8.153, "c": 7.858}, "sites": [["Rb", "4c", 0, 0.5, 0], ["Ba", "2a", 0, 0, 0], ["Sn", "2b", 0, 0, 0.5], ["Se", "8i", 0.1805, 0.1805, 0.3091]], "relaxed_in": "r²SCAN+rVV10", "starting_structure": "a calculated one, made by putting other elements into a structure from the Materials Project or the Crystallography Open Database and relaxing it with the learned potential PET-OMat"}, "values": {"mean_charges_e": {"Rb": 0.78, "Ba": 1.46, "Sn": 1.22, "Se": -1.06}, "mean_basin_volumes_Å3": {"Rb": 26.9, "Ba": 29.2, "Sn": 21.0, "Se": 39.3}}, "ground_state": {"method": "r²SCAN+rVV10", "program": "our DFT code", "energy_above_hull_meV_per_atom": 10, "magnetic_order": "none"}, "run_times": {"this_property": ["Our DFT code, r²SCAN+rVV10 single point with Bader charges (8 atoms, 192 k-points): 58 s on 4 vCPUs (Intel Xeon)."]}}